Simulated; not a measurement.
{"material": "I4/mcm Ta₅Si₃(110) on Fm-3m ZrN(100)", "family": "joints between two conductors", "design": {"substrate": "ZrN", "film": "Ta5Si3", "fit": 1}, "method": "One abrupt interface between two stoichiometric slabs in vacuum, at 0 K, with the film strained to the substrate. Indices are on the axes of each space group's standard setting. Each crystal was relaxed beforehand in r²SCAN+rVV10 in VASP. The learned potential PET-MAD ranked its faces and endings, and with D3 chose the arrangement, and but for magnetic metals and some other magnets set the film's thinning and inner displacements and each slab's far face, which DFT holds as they are. r²SCAN+rVV10 in our DFT code (PAW, 480 eV, dipole correction) relaxed up to 6 Å on each side of the interface, and the same atoms of each slab alone, for up to three pairs of endings. The values are those of the pair with the highest work of separation less the cost of its two cuts, which is the potential's less what the bare slabs gain in DFT.", "check_against_measurements": {"summary": "The works were compared with published values for 30 pairs. The 6 pairs of solid elements, whose values rest on estimated surface energies, were 0.27 J/m² off (root mean square), but the 24 of a metal on a carbide, nitride or boride, mostly measured as liquid drops and then raised by 28% (the median by which the solid metals' calculated surface energies exceed their liquids' measured surface tensions), were 1.3 J/m² too high on average, and their differences hardly beat predicting none (1.15 against 1.26 J/m²). The work functions of 41 faces, nearly all of elements, were 0.31 eV off, and 0.11 eV too low on average. Works between other compounds, and the distance, are unchecked. About a fifth of the library was added after this comparison: most of its magnets, ordered alloys and semimetals, every crystal of over 24 atoms, and those with Pr, Nd or a noble gas.", "properties": {"work of separation": {"bar": "missed, with an error in a change of 1.18 J/m², against a bar of 0.45 and 1.44 for predicting no change", "least_change_taken_as_resolved": "1.45 J/m²"}, "contact potential": {"bar": "missed, with an error in a change of 0.41 eV, against a bar of 0.30 and 0.82 for predicting no change", "least_change_taken_as_resolved": "0.45 eV"}}}, "warnings": ["Nothing tests how far the two crystals would react in time, or whether this interface could be grown. Other faces, endings or oxygen contents can give very different values."], "substrate": {"formula": "ZrN", "space_group": "Fm-3m", "lattice_lengths_A": [4.58, 4.58, 4.58], "face": "(100)", "cells_in_the_ending": 1, "outer_planes_before_relaxing": "ZrN, ZrN at 2.3 Å", "on_the_relaxed_bare_face": "each element's outermost atom lies at a depth of 0.0 Å for N and 0.2 Å for Zr", "bare_work_function_eV": 2.19}, "film": {"formula": "Ta5Si3", "space_group": "I4/mcm", "lattice_lengths_A": [9.935, 9.935, 5.081], "face": "(110)", "cells_in_the_ending": 1, "outer_planes_before_relaxing": "Ta₂, Ta₂Si at 1.0 Å, Si₂ at 2.1 Å", "on_the_relaxed_bare_face": "each element's outermost atom lies at a depth of 0.0 Å for Ta and 0.5 Å for Si", "note": "The lattice lengths are the unstrained crystal's, and the bare levels the strained film's.", "bare_work_function_eV": 4.18}, "fit": "3 cells of Ta₅Si₃(110) on 10 of ZrN(100), with [1-1-3] along [01-2], in 104.9 Å² and 216 atoms; the film is strained by +3.1% and −5.0% in the plane and +0.7% along its normal", "values": {"work_of_separation_J_per_m2": 2.64, "shortest_distance_across_A": 2.14, "contact_potential_eV": 2.0}, "standard_errors": {"work_of_separation_J_per_m2": 0.01, "contact_potential_eV": 0.02, "shortest_distance_across_A": 0.02}, "definitions": {"work_of_separation_J_per_m2": "The energy to part the interface into two relaxed slabs, with the film still strained.", "shortest_distance_across_A": "The shortest distance between an atom of the substrate and one of the film.", "contact_potential_eV": "The film's work function less the substrate's, on the bare faces that join.", "standard_errors": "Rough allowances for tied endings, a field in a slab, charge in r²SCAN's bands or a semimetal's gap on the k-mesh. They aren't statistical, and leave out the method's own error."}, "search": ["the learned potential PET-MAD, with D3's dispersion, relaxed 32 placings of 3 pairs of endings, and has a work of separation of 2.68 J/m² for this one", "ZrN ends, before relaxing and in one cell of its face, in ZrN, ZrN at 2.3 Å", "Ta₅Si₃ ends, before relaxing and in one cell of its face, in Ta₂, Ta₂Si at 1.0 Å, Si₂ at 2.1 Å"], "other_endings": ["in the same DFT with Ta₅Si₃ ending in Ta₂Si, Ta₂ at 1.1 Å, Ta₂Si₂ at 2.5 Å, which ranks 0.05 J/m² behind: contact potential +1.97 eV and work of separation 2.62 J/m², with a bare work function of 4.15 eV for Ta₅Si₃ and Ta–N nearest across (its joined cell's furthest atom, of Ta, moved 0.90 Å)", "in the same DFT with Ta₅Si₃ ending in Si₂, Ta₂Si at 1.1 Å, Ta₂ at 2.1 Å, which ranks 0.83 J/m² behind: contact potential +2.59 eV and work of separation 1.83 J/m², with a bare work function of 4.78 eV for Ta₅Si₃ and Si–Zr nearest across (its joined cell's furthest atom, of Zr, moved 0.26 Å)", "another pair of endings ties with the first, in this ranking or in the potential's alone, so its values could have come first"], "bonding": "shortest distance across 2.14 Å (Ta–N, the film's atom first); contacts within 1.17 times their covalent radii and 0.7 Å of both atoms' shortest: Ta–N 3.8 per nm² at 2.14–2.20 Å, Ta–Zr 5.7 per nm² at 2.74–3.55 Å, Si–Zr 3.8 per nm² at 2.83–3.15 Å", "structure": {"cell_A": [[3.239, 9.716, 0.0], [-9.716, 3.239, 0.0], [0.0, 0.0, 40.32]], "symbols": "Zr N Zr N Zr N Zr N Zr N Zr N Zr N Zr N Zr N Zr N Zr N Zr N Zr N Zr N Zr N Zr N Zr N Zr N Zr N Zr N Zr N Zr N Zr N Zr N Zr N Zr N Zr N Zr N Zr N Zr N Zr N Zr N Zr N Zr N Zr N Zr N Zr N Zr N Zr N Zr N Zr N Zr N Zr N Zr N Zr N Zr N Zr N Zr N Zr N Zr N Zr N Zr N Zr N Zr N Zr N Zr N Zr N Zr N Zr N Zr N Ta Ta Si Si Ta Ta Si Ta Ta Si Si Ta Ta Si Ta Ta Ta Ta Si Si Ta Ta Si Ta Ta Si Si Ta Ta Si Ta Ta Ta Ta Si Si Ta Ta Si Ta Ta Si Si Ta Ta Si Ta Ta Ta Ta Si Si Ta Ta Si Ta Ta Si Si Ta Ta Si Ta Ta Ta Ta Si Si Ta Ta Si Ta Ta Si Si Ta Ta Si Ta Ta Ta Ta Si Si Ta Ta Si Ta Ta Si Si Ta Ta Si Ta Ta", "substrate_atoms": 120, "positions_from_the_learned_potential_A": [[-4.86, 4.86, 7.12], [-6.47, 6.48, 6.91], [-6.48, 3.24, 9.3], [-4.86, 4.86, 9.27], [-4.86, 4.86, 11.58], [-3.24, 3.24, 11.58], [-6.48, 3.24, 13.87], [-4.86, 4.86, 13.87], [-4.86, 4.87, 16.23], [-6.47, 3.27, 16.21], [-6.6, 3.28, 18.81], [-4.91, 4.91, 18.56], [-4.86, 8.1, 7.12], [-6.47, 9.72, 6.91], [-6.48, 6.48, 9.3], [-4.86, 8.1, 9.27], [-4.86, 8.1, 11.58], [-3.24, 6.48, 11.58], [-6.48, 6.48, 13.87], [-4.86, 8.1, 13.87], [-4.82, 8.09, 16.19], [-6.46, 6.49, 16.25], [-6.54, 6.55, 18.59], [-4.76, 8.16, 18.49], [-4.86, 11.34, 7.12], [-9.71, 3.24, 6.91], [-6.48, 9.71, 9.3], [-4.86, 11.33, 9.27], [-4.86, 11.34, 11.58], [-3.24, 9.72, 11.58], [-6.48, 9.72, 13.87], [-4.86, 11.34, 13.87], [-4.82, 11.38, 16.1], [-6.46, 9.71, 16.16], [-6.39, 9.8, 18.34], [-4.82, 11.4, 18.28], [-1.62, 4.86, 7.12], [-3.23, 6.48, 6.91], [-3.24, 3.24, 9.3], [-1.62, 4.86, 9.27], [-1.62, 4.86, 11.58], [-0.0, 3.24, 11.58], [-3.24, 3.24, 13.87], [-1.62, 4.86, 13.87], [-1.61, 4.85, 16.23], [-3.25, 3.25, 16.22], [-3.39, 3.18, 18.53], [-1.56, 4.8, 18.56], [-1.62, 8.1, 7.12], [-3.23, 9.72, 6.91], [-3.24, 6.48, 9.3], [-1.62, 8.1, 9.27], [-1.62, 8.1, 11.58], [-0.0, 6.48, 11.58], [-3.24, 6.48, 13.87], [-1.62, 8.1, 13.87], [-1.6, 8.07, 16.15], [-3.22, 6.47, 16.22], [-3.08, 6.53, 18.53], [-1.55, 8.04, 18.34], [-4.86, 1.62, 7.12], [-6.47, 3.24, 6.91], [-3.24, 9.71, 9.3], [-1.62, 11.33, 9.27], [-4.86, 1.62, 11.58], [-0.0, 9.72, 11.58], [-3.24, 9.72, 13.87], [-4.86, 1.62, 13.87], [-4.88, 1.64, 16.15], [-3.22, 9.72, 16.2], [-3.17, 9.85, 18.5], [-4.92, 1.67, 18.34], [-8.1, 4.86, 7.12], [0.0, 3.24, 6.91], [3.24, 9.71, 9.3], [-8.09, 4.86, 9.27], [-8.1, 4.86, 11.58], [-6.48, 3.24, 11.58], [0.0, 0.0, 13.87], [-8.1, 4.86, 13.87], [-8.08, 4.88, 16.15], [-0.01, 0.01, 16.16], [3.15, 9.65, 18.34], [-8.06, 4.9, 18.33], [-8.1, 8.1, 7.12], [0.0, 6.48, 6.91], [-0.0, 3.24, 9.3], [-8.09, 8.1, 9.27], [1.62, 4.86, 11.58], [-6.48, 6.48, 11.58], [0.0, 3.24, 13.87], [1.62, 4.86, 13.87], [1.6, 4.84, 16.15], [-0.02, 3.22, 16.25], [0.06, 3.17, 18.58], [1.59, 4.82, 18.33], [1.62, 8.1, 7.12], [0.0, 9.72, 6.91], [-0.0, 6.48, 9.3], [1.62, 8.1, 9.27], [1.62, 8.1, 11.58], [-6.48, 9.72, 11.58], [0.0, 6.48, 13.87], [1.62, 8.1, 13.87], [1.58, 8.05, 16.1], [-0.01, 6.44, 16.2], [0.12, 6.44, 18.83], [1.58, 8.03, 18.28], [-1.62, 1.62, 7.12], [-3.23, 3.24, 6.91], [-0.0, 9.71, 9.3], [-1.62, 1.62, 9.27], [-1.62, 1.62, 11.58], [-0.0, 0.0, 11.58], [0.0, 9.72, 13.87], [-1.62, 1.62, 13.87], [-1.66, 1.63, 16.19], [-0.01, 9.71, 16.2], [-0.06, 9.58, 18.5], [-1.71, 1.56, 18.48], [-2.17, 10.8, 33.26], [-6.48, 3.23, 33.28], [-3.85, 3.2, 33.41], [-4.79, 10.82, 33.4], [-4.71, 5.46, 32.08], [-9.33, 3.15, 32.08], [-7.02, 4.31, 31.03], [-4.02, 11.2, 30.82], [-4.62, 2.81, 30.82], [-6.48, 11.32, 29.93], [-1.08, 0.53, 29.93], [-5.68, 4.98, 28.89], [-8.36, 3.64, 28.89], [-5.94, 2.15, 28.7], [-5.01, 10.71, 27.8], [-3.63, 3.3, 27.8], [-6.48, 3.23, 26.36], [-2.16, 10.78, 26.36], [-4.9, 5.37, 26.36], [-9.14, 3.24, 26.36], [-3.62, 3.3, 24.92], [-4.98, 10.7, 24.97], [-5.94, 2.16, 24.02], [-8.31, 3.65, 23.82], [-5.7, 4.93, 23.8], [-1.07, 0.56, 22.93], [-6.48, 11.32, 23.0], [-4.52, 2.72, 21.83], [-3.98, 11.04, 21.86], [-6.97, 4.24, 21.49], [-6.01, 12.79, 21.06], [-4.69, 5.27, 20.7], [-0.01, 6.48, 33.26], [-1.08, 8.62, 33.28], [1.55, 8.59, 33.41], [-2.63, 6.5, 33.4], [-2.55, 1.14, 32.08], [-3.93, 8.55, 32.08], [-1.62, 9.7, 31.03], [-1.86, 6.89, 30.82], [0.78, 8.21, 30.82], [-4.32, 7.01, 29.93], [-5.4, 9.17, 29.93], [-0.28, 10.38, 28.89], [-2.96, 9.04, 28.89], [-0.54, 7.55, 28.7], [-2.86, 6.39, 27.8], [1.77, 8.7, 27.8], [-1.08, 8.63, 26.36], [-0.0, 6.47, 26.36], [-2.74, 1.06, 26.36], [-3.74, 8.63, 26.36], [1.74, 8.71, 24.97], [-2.86, 6.39, 24.92], [-0.54, 7.54, 24.02], [-2.92, 9.04, 23.73], [-0.31, 10.38, 23.73], [-5.41, 9.13, 22.93], [-4.35, 6.96, 22.83], [0.75, 8.37, 21.86], [-1.96, 6.98, 21.83], [-1.62, 9.7, 21.26], [-4.56, 8.3, 20.61], [-1.91, 1.4, 20.6], [-7.56, 5.4, 33.26], [1.08, 4.31, 33.28], [-6.01, 7.51, 33.41], [-0.47, 2.18, 33.4], [-6.87, 9.78, 32.08], [-1.77, 4.23, 32.08], [0.54, 5.38, 31.03], [0.3, 2.57, 30.82], [-6.78, 7.13, 30.82], [-2.16, 2.69, 29.93], [-3.24, 4.85, 29.93], [1.88, 6.06, 28.89], [-0.8, 4.72, 28.89], [-8.1, 6.47, 28.7], [-0.7, 2.07, 27.8], [-5.78, 7.62, 27.8], [1.08, 4.31, 26.36], [-7.56, 5.39, 26.36], [-7.06, 9.69, 26.36], [-1.59, 4.32, 26.36], [-5.78, 7.6, 24.95], [-0.7, 2.09, 24.95], [-8.1, 6.47, 24.1], [-0.78, 4.76, 23.8], [1.83, 6.04, 23.82], [-3.24, 4.85, 22.83], [-2.12, 2.74, 22.83], [-6.8, 7.06, 21.94], [0.32, 2.63, 21.94], [0.49, 5.45, 21.49], [-1.79, 4.43, 20.7], [-6.95, 9.84, 21.06]], "relaxed_positions_A": [[-4.86, 4.86, 7.12], [-6.47, 6.48, 6.91], [-6.48, 3.24, 9.3], [-4.86, 4.86, 9.27], [-4.86, 4.86, 11.58], [-3.24, 3.24, 11.58], [-6.48, 3.24, 13.87], [-4.86, 4.86, 13.87], [-4.87, 4.86, 16.24], [-6.47, 3.27, 16.2], [-6.58, 3.29, 18.83], [-4.89, 4.92, 18.52], [-4.86, 8.1, 7.12], [-6.47, 9.72, 6.91], [-6.48, 6.48, 9.3], [-4.86, 8.1, 9.27], [-4.86, 8.1, 11.58], [-3.24, 6.48, 11.58], [-6.48, 6.48, 13.87], [-4.86, 8.1, 13.87], [-4.82, 8.09, 16.21], [-6.46, 6.5, 16.24], [-6.53, 6.54, 18.57], [-4.78, 8.16, 18.45], [-4.86, 11.34, 7.12], [-9.71, 3.24, 6.91], [-6.48, 9.71, 9.3], [-4.86, 11.33, 9.27], [-4.86, 11.34, 11.58], [-3.24, 9.72, 11.58], [-6.48, 9.72, 13.87], [-4.86, 11.34, 13.87], [-4.81, 11.38, 16.12], [-6.46, 9.72, 16.15], [-6.38, 9.79, 18.37], [-4.8, 11.39, 18.29], [-1.62, 4.86, 7.12], [-3.23, 6.48, 6.91], [-3.24, 3.24, 9.3], [-1.62, 4.86, 9.27], [-1.62, 4.86, 11.58], [0.0, 3.24, 11.58], [-3.24, 3.24, 13.87], [-1.62, 4.86, 13.87], [-1.61, 4.86, 16.24], [-3.24, 3.25, 16.2], [-3.38, 3.19, 18.51], [-1.59, 4.79, 18.52], [-1.62, 8.1, 7.12], [-3.23, 9.72, 6.91], [-3.24, 6.48, 9.3], [-1.62, 8.1, 9.27], [-1.62, 8.1, 11.58], [0.0, 6.48, 11.58], [-3.24, 6.48, 13.87], [-1.62, 8.1, 13.87], [-1.6, 8.07, 16.15], [-3.23, 6.47, 16.2], [-3.1, 6.53, 18.51], [-1.56, 8.03, 18.35], [-4.86, 1.62, 7.12], [-6.47, 3.24, 6.91], [-3.24, 9.71, 9.3], [-1.62, 11.33, 9.27], [-4.86, 1.62, 11.58], [0.0, 9.72, 11.58], [-3.24, 9.72, 13.87], [-4.86, 1.62, 13.87], [-4.88, 1.64, 16.15], [-3.23, 9.71, 16.19], [-3.17, 9.84, 18.5], [-4.92, 1.69, 18.35], [-8.1, 4.86, 7.12], [0.0, 3.24, 6.91], [3.24, 9.71, 9.3], [-8.09, 4.86, 9.27], [-8.1, 4.86, 11.58], [-6.48, 3.24, 11.58], [0.0, 0.0, 13.87], [-8.1, 4.86, 13.87], [-8.07, 4.87, 16.15], [-0.01, 0.0, 16.15], [3.15, 9.64, 18.36], [-8.06, 4.91, 18.32], [-8.1, 8.1, 7.12], [0.0, 6.48, 6.91], [-0.0, 3.24, 9.3], [-8.09, 8.1, 9.27], [1.62, 4.86, 11.58], [-6.48, 6.48, 11.58], [0.0, 3.24, 13.87], [1.62, 4.86, 13.87], [1.6, 4.85, 16.15], [-0.02, 3.21, 16.24], [0.05, 3.18, 18.57], [1.58, 4.81, 18.32], [1.62, 8.1, 7.12], [0.0, 9.72, 6.91], [-0.0, 6.48, 9.3], [1.62, 8.1, 9.27], [1.62, 8.1, 11.58], [-6.48, 9.72, 11.58], [0.0, 6.48, 13.87], [1.62, 8.1, 13.87], [1.57, 8.05, 16.12], [-0.0, 6.45, 16.2], [0.11, 6.43, 18.84], [1.56, 8.04, 18.28], [-1.62, 1.62, 7.12], [-3.23, 3.24, 6.91], [-0.0, 9.71, 9.3], [-1.62, 1.62, 9.27], [-1.62, 1.62, 11.58], [0.0, 0.0, 11.58], [0.0, 9.72, 13.87], [-1.62, 1.62, 13.87], [-1.66, 1.62, 16.21], [-0.01, 9.72, 16.19], [-0.07, 9.59, 18.5], [-1.7, 1.56, 18.45], [-2.16, 10.8, 33.27], [-6.48, 3.23, 33.29], [-3.85, 3.2, 33.42], [-4.79, 10.82, 33.41], [-4.71, 5.47, 32.09], [-9.33, 3.15, 32.09], [-7.02, 4.31, 31.04], [-4.02, 11.21, 30.83], [-4.61, 2.81, 30.83], [-6.48, 11.33, 29.94], [-1.08, 0.53, 29.94], [-5.67, 4.98, 28.9], [-8.36, 3.64, 28.9], [-5.94, 2.15, 28.71], [-5.01, 10.71, 27.81], [-3.62, 3.31, 27.81], [-6.48, 3.23, 26.37], [-2.16, 10.79, 26.37], [-4.89, 5.38, 26.37], [-9.14, 3.24, 26.37], [-3.61, 3.31, 24.9], [-4.99, 10.7, 24.97], [-5.95, 2.16, 24.01], [-8.3, 3.66, 23.8], [-5.68, 4.94, 23.77], [-1.07, 0.56, 22.92], [-6.48, 11.33, 23.0], [-4.53, 2.73, 21.84], [-3.99, 11.05, 21.87], [-6.99, 4.27, 21.45], [-6.01, 12.76, 21.04], [-4.68, 5.27, 20.68], [-0.0, 6.48, 33.27], [-1.08, 8.63, 33.29], [1.55, 8.6, 33.42], [-2.63, 6.5, 33.41], [-2.55, 1.15, 32.09], [-3.93, 8.55, 32.09], [-1.62, 9.71, 31.04], [-1.86, 6.89, 30.83], [0.78, 8.21, 30.83], [-4.32, 7.01, 29.94], [-5.4, 9.17, 29.94], [-0.28, 10.38, 28.9], [-2.96, 9.04, 28.9], [-0.54, 7.55, 28.71], [-2.85, 6.39, 27.81], [1.77, 8.7, 27.81], [-1.08, 8.63, 26.37], [-0.0, 6.47, 26.37], [-2.74, 1.06, 26.37], [-3.74, 8.64, 26.37], [1.75, 8.71, 24.97], [-2.86, 6.39, 24.9], [-0.53, 7.54, 24.01], [-2.93, 9.03, 23.74], [-0.31, 10.39, 23.74], [-5.41, 9.14, 22.92], [-4.34, 6.97, 22.8], [0.75, 8.36, 21.87], [-1.95, 6.97, 21.84], [-1.62, 9.71, 21.24], [-4.59, 8.3, 20.57], [-1.88, 1.41, 20.57], [-7.56, 5.4, 33.27], [1.08, 4.31, 33.29], [-6.01, 7.52, 33.42], [-0.47, 2.19, 33.41], [-6.86, 9.78, 32.09], [-1.77, 4.23, 32.09], [0.54, 5.39, 31.04], [0.3, 2.57, 30.83], [-6.77, 7.13, 30.83], [-2.16, 2.69, 29.94], [-3.24, 4.85, 29.94], [1.88, 6.06, 28.9], [-0.8, 4.72, 28.9], [-8.1, 6.47, 28.71], [-0.7, 2.07, 27.81], [-5.78, 7.62, 27.81], [1.08, 4.31, 26.37], [-7.56, 5.39, 26.37], [-7.05, 9.69, 26.37], [-1.58, 4.32, 26.37], [-5.75, 7.6, 24.94], [-0.73, 2.09, 24.94], [-8.1, 6.47, 24.08], [-0.79, 4.75, 23.77], [1.82, 6.04, 23.8], [-3.24, 4.85, 22.81], [-2.14, 2.73, 22.8], [-6.79, 7.08, 21.93], [0.31, 2.62, 21.93], [0.51, 5.43, 21.46], [-1.8, 4.44, 20.68], [-6.95, 9.88, 21.05]], "largest_force_eV_per_A": 0.017}, "run_times": ["structure search with the learned potential PET-MAD and D3 (216 atoms): 295 s on 16 vCPUs (Intel Xeon).", "r²SCAN+rVV10 relaxation of a slab in our DFT code, 7 runs (96 to 216 atoms): 90 to 1,449 s each on 16 vCPUs (AMD EPYC, Intel Xeon).", "r²SCAN+rVV10 single point of a slab in our DFT code, 3 runs (216 atoms): 275 to 1,080 s each on 60 vCPUs (Intel Xeon).", "r²SCAN+rVV10 single point of a slab in our DFT code, 4 runs (96 to 120 atoms): 75 to 176 s each on 16 vCPUs (AMD EPYC, Intel Xeon)."]}